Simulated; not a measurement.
{"material": "AlN with Ga on 4.17% of the cation sites and La on 4.17% of the cation sites, stress-free", "wanted": "its permittivity, stiffness and piezoelectric constants", "series": ["AlN with 2 X on cation sites and 2 La on cation sites, in a cell of 48 formula units, stress-free: the element X changes", "AlN with 2 Ga on cation sites and 2 X on cation sites, in a cell of 48 formula units, stress-free: the element X changes", "AlN with n Ga on cation sites and n La on cation sites, in a cell of 48 formula units, stress-free: the number n changes"], "method": "Plane-wave PAW DFT in our DFT code, at 0 K, in a neutral periodic cell of 48 formula units, Al44Ga2La2N48, with a smooth cutoff centred at 570 eV (510 in HSE06). Structures were searched with the learned potential PET-MAD, and relaxed on the forces of r²SCAN+rVV10. The cations are in one fixed quasi-random arrangement. The cell's a and c are relaxed, and it keeps its hexagonal shape. Values in r²SCAN, PBEsol, LDA and HSE06 are each relaxed again in that functional, on its own lattice. Gaps are between the last filled and the first empty level on four k-points that include Γ, after a search for lower electronic states. Optical permittivities and Born charges are by perturbation theory, on k-points that our DFT code refines. The ions' harmonic response, the stiffness and the Berry phases are by finite differences on the k-point (¼, ¼, ¼), and in HSE06 on those four points.", "definitions": "Permittivities are relative and at fixed strain, stiffnesses are at fixed field, and piezoelectric constants are the proper ones. All are those of one domain, with no part from moving walls, hopping defects or a change of phase. Axis 3 is c, from a cation to the anion that it bonds along c, and the tensors are averaged about it. d33f = e33/C33 and e31f = e31 − e33·C13/C33 are a clamped film's, kt² = e33²/(e33² + ε₀·ε33·C33), and the sound speed is the longitudinal one at open circuit. The effective polar frequency is that at which one vibration with all the Born charges' strength would give the ions' part of the permittivity. The shifts are means along axis 3, for a field or a strain along it, and linearity is tested only there. Coordinations are Hoppe's effective ones.", "known_errors": ["Mean errors of r²SCAN+rVV10 against measurements at room temperature, with marks that were set beforehand: undoped wurtzites' stiffness, 5% on 15 values (mark 10%); undoped wurtzites' piezoelectric constants, 17% on 6 values (mark 20%); undoped wurtzites' static permittivity, 8% on 5 values (mark 15%); AlScN's stiffness, 5% on 14 values (mark 10%) and 8% on 6 changes with doping (mark 50%); AlScN's piezoelectric constants e, 10% on 11 values (mark 20%) and 22% on 2 changes with doping (mark 50%); AlScN's piezoelectric constants d, 13% on 7 values (mark 30%); d33 in wurtzite alloys other than AlScN, 57% on 4 values (mark 30%), which misses; their gain in d33, 37% on 6 changes with doping (mark 50%); AlN alloys' coupling, 36% on 7 values (mark 30%) and 65% on 2 changes with doping (mark 50%), which misses; AlN alloys' sound speed, 6% on 5 values (mark 7%) and 20% on 3 changes with doping (mark 50%); AlN alloys' static permittivity, 19% on 8 values (mark 20%); wurtzites' optical permittivity, 12% on 11 values (mark 10%) and 37% on 5 changes with doping (mark 50%), which misses.", "For AlN and its alloys alone, the sizes were off by these amounts: static permittivity −35 to +15% (9 values); constants e −13 to +24% (14 values); constants d −22 to +28% (9 values); coupling −4 to +94% (7 values); stiffness −16 to +14% (19 values); optical permittivity −6 to −3% (3 values).", "Most alloys' measured values are films' or resonators', and laboratories differ by up to about half, so that error may not all be the method's. Strained films, GaN's piezoelectric constants and hosts other than AlN, GaN and ZnO weren't checked against measurements.", "Against denser k-meshes, in three alloys, the semilocal permittivities, stiffnesses and e33 moved by 0.2% at most, and the shears' e by under 2%.", "In 8 polar cells VASP, along our DFT code's patterns of shifts, differed on average by 12.6% in the ions' part of ε33, 1.2% in e33 and 0.3% in C33.", "In 12 nitride alloys, the standard deviation between two or three quasi-random arrangements was 0 to 8% in e33, 1 to 12% in d33f and 0 to 5% in ε33."], "phases": {"wurtzite": {"static_permittivity_33": {"r²SCAN+rVV10": 10.23, "r²SCAN": 10.25, "PBEsol": 10.93, "LDA": 10.66, "HSE06": 10.13}, "static_permittivity_11": {"r²SCAN+rVV10": 8.67, "r²SCAN": 8.7, "PBEsol": 9.23, "LDA": 9.02, "HSE06": 8.57}, "optical_permittivity_33": {"r²SCAN+rVV10": 4.63, "r²SCAN": 4.62, "PBEsol": 5.06, "LDA": 4.96, "HSE06": 4.52}, "optical_permittivity_11": {"r²SCAN+rVV10": 4.49, "r²SCAN": 4.47, "PBEsol": 4.88, "LDA": 4.79, "HSE06": 4.38}, "e33_C_per_m2": {"r²SCAN+rVV10": 1.49, "r²SCAN": 1.44, "PBEsol": 1.57, "LDA": 1.64, "HSE06": 1.5}, "e31_C_per_m2": {"r²SCAN+rVV10": -0.57, "r²SCAN": -0.55, "PBEsol": -0.61, "LDA": -0.64, "HSE06": -0.58}, "e15_C_per_m2": {"r²SCAN+rVV10": -0.42, "r²SCAN": -0.4, "PBEsol": -0.45, "LDA": -0.47, "HSE06": -0.42}, "d33_pm_per_V": {"r²SCAN+rVV10": 5.5, "r²SCAN": 5.3, "PBEsol": 6.5, "LDA": 6.5, "HSE06": 5.6}, "d31_pm_per_V": {"r²SCAN+rVV10": -2.3, "r²SCAN": -2.2, "PBEsol": -2.8, "LDA": -2.8, "HSE06": -2.4}, "d15_pm_per_V": {"r²SCAN+rVV10": -4.0, "r²SCAN": -3.8, "PBEsol": -4.6, "LDA": -4.8, "HSE06": -3.9}, "d33f_pm_per_V": {"r²SCAN+rVV10": 4.1, "r²SCAN": 3.97, "PBEsol": 4.7, "LDA": 4.68, "HSE06": 4.16}, "e31f_C_per_m2": {"r²SCAN+rVV10": -1.02, "r²SCAN": -0.97, "PBEsol": -1.12, "LDA": -1.17, "HSE06": -1.04}, "thickness_coupling_kt2_percent": {"r²SCAN+rVV10": 6.3, "r²SCAN": 5.9, "PBEsol": 7.1, "LDA": 7.5, "HSE06": 6.5}, "C33_GPa": {"r²SCAN+rVV10": 362, "r²SCAN": 361, "PBEsol": 334, "LDA": 350, "HSE06": 359}, "C11_GPa": {"r²SCAN+rVV10": 364, "r²SCAN": 363, "PBEsol": 338, "LDA": 354, "HSE06": 364}, "C12_GPa": {"r²SCAN+rVV10": 138, "r²SCAN": 135, "PBEsol": 134, "LDA": 142, "HSE06": 138}, "C13_GPa": {"r²SCAN+rVV10": 108, "r²SCAN": 106, "PBEsol": 108, "LDA": 114, "HSE06": 110}, "C44_GPa": {"r²SCAN+rVV10": 106, "r²SCAN": 106, "PBEsol": 96, "LDA": 99, "HSE06": 107}, "sound_speed_along_c_km_per_s": {"r²SCAN+rVV10": 10.29, "r²SCAN": 10.27, "PBEsol": 9.95, "LDA": 10.09, "HSE06": 10.26}, "gap_eV": {"r²SCAN+rVV10": 3.79, "r²SCAN": 3.81, "PBEsol": 3.13, "LDA": 3.31, "HSE06": 4.64}, "lattice_constants_A": {"r²SCAN+rVV10": [3.143, 5.04], "r²SCAN": [3.147, 5.047], "PBEsol": [3.151, 5.047], "LDA": [3.126, 5.007], "HSE06": [3.144, 5.034]}, "what_explains_them_in_r²SCAN+rVV10": {"c_over_a": 1.604, "mean_u": 0.3816, "least_and_most_buckling_of_a_column_A": [0.34, 0.66], "volume_per_cation_site_A3": 21.55, "density_g_per_cm3": 3.654, "by_element": {"Al": {"coordination": 4.0, "bond_A": 1.897, "bader_charge_e": 2.5, "born_charge_11_33_e": [2.56, 2.71], "shift_against_N_pm_per_MV_per_cm": 0.23, "shift_against_N_pm_per_percent_of_strain": 0.9}, "Ga": {"coordination": 4.0, "bond_A": 1.951, "bader_charge_e": 1.64, "born_charge_11_33_e": [2.59, 2.57], "shift_against_N_pm_per_MV_per_cm": 0.22, "shift_against_N_pm_per_percent_of_strain": 1.08}, "La": {"coordination": 4.0, "bond_A": 2.292, "bader_charge_e": 1.81, "born_charge_11_33_e": [3.76, 3.85], "shift_against_N_pm_per_MV_per_cm": 0.29, "shift_against_N_pm_per_percent_of_strain": 1.94}, "N": {"coordination": 3.9, "bond_A": 1.901, "bader_charge_e": -2.43, "born_charge_11_33_e": [-2.61, -2.75]}}, "largest_shear_stress_that_the_held_shape_leaves_GPa": 0.2, "effective_polar_frequency_11_33_per_cm": [626, 571], "ions'_part_of_the_permittivity_33": {"linear": 5.59, "between fields of ±1 MV/cm": 5.59}, "with_the_ions_clamped": {"e33_C_per_m2": -0.51, "C33_GPa": 452}, "ions'_part_of_e33_C_per_m2": {"linear": 2.0, "between strains of ±0.5%": 2.0}}}}, "changes": {"from": "AlN, stress-free", "the wurtzite phase's static permittivity along c": {"r²SCAN+rVV10": 1.08, "r²SCAN": 1.08, "PBEsol": 1.14, "LDA": 1.13, "HSE06": 0.98, "methods_agree_on_the_sign": "yes"}, "the wurtzite phase's e33, in C/m²": {"r²SCAN+rVV10": -0.02, "r²SCAN": -0.02, "PBEsol": -0.02, "LDA": 0.0, "HSE06": -0.03, "methods_agree_on_the_sign": "too close to tell"}, "the wurtzite phase's d33 with its plane clamped, in pm/V": {"r²SCAN+rVV10": 0.18, "r²SCAN": 0.16, "PBEsol": 0.22, "LDA": 0.25, "HSE06": 0.14, "methods_agree_on_the_sign": "yes"}, "the wurtzite phase's thickness coupling kt², in %": {"r²SCAN+rVV10": -0.5, "r²SCAN": -0.5, "PBEsol": -0.5, "LDA": -0.4, "HSE06": -0.6, "methods_agree_on_the_sign": "yes"}, "the wurtzite phase's C33, in GPa": {"r²SCAN+rVV10": -22, "r²SCAN": -23, "PBEsol": -20, "LDA": -21, "HSE06": -22, "methods_agree_on_the_sign": "yes"}}, "r²SCAN+rVV10_structure_of_the_wurtzite_phase": {"cell_A": [[9.428, 0.0, 0.0], [0.0, 10.887, 0.0], [0.0, 0.0, 10.079]], "fractional_positions": {"Al": "0.0001 0.0013 0.9992; 0.1657 0.2479 0.0000; 0.0027 0.1658 0.2502; 0.1596 0.4146 0.2423; 0.9963 0.9995 0.5001; 0.1589 0.2458 0.4985; 0.0001 0.1663 0.7489; 0.1622 0.4153 0.7618; 0.9973 0.5010 0.0007; 0.1636 0.7522 0.0015; 0.0044 0.6695 0.2484; 0.1650 0.9190 0.2479; 0.9940 0.4978 0.4978; 0.1650 0.7589 0.4977; 0.0032 0.6656 0.7500; 0.1656 0.9172 0.7502; 0.3319 0.0014 0.9997; 0.4998 0.2449 0.0011; 0.3300 0.1675 0.2491; 0.5066 0.4030 0.2411; 0.5084 0.2434 0.4960; 0.3319 0.1672 0.7490; 0.3322 0.5008 0.0005; 0.4960 0.7563 0.9929; 0.3279 0.6786 0.2425; 0.4948 0.9245 0.2473; 0.4987 0.7612 0.5123; 0.3295 0.6707 0.7624; 0.4997 0.9213 0.7519; 0.6678 0.0008 0.9993; 0.8349 0.2487 0.9996; 0.6694 0.1632 0.2488; 0.8362 0.4076 0.2489; 0.6714 0.9987 0.4993; 0.8338 0.2487 0.4982; 0.6682 0.1656 0.7491; 0.8371 0.4134 0.7505; 0.6697 0.4930 0.9929; 0.8389 0.7532 0.9924; 0.8400 0.9210 0.2471; 0.6736 0.4933 0.5116; 0.8364 0.7502 0.5127; 0.6663 0.6669 0.7466; 0.8344 0.9190 0.7514", "Ga": "0.3324 0.0024 0.4990; 0.4995 0.4116 0.7612", "La": "0.3347 0.5003 0.4974; 0.6641 0.6640 0.2529", "N": "0.0029 0.0043 0.1882; 0.1662 0.2491 0.1874; 0.9963 0.1620 0.4401; 0.1363 0.4014 0.4258; 0.0002 0.0003 0.6896; 0.1661 0.2520 0.6899; 0.0004 0.1662 0.9379; 0.1629 0.4151 0.9500; 0.9950 0.5029 0.1888; 0.1628 0.7537 0.1885; 0.0000 0.6664 0.4412; 0.1595 0.9215 0.4375; 0.0015 0.4993 0.6891; 0.1674 0.7508 0.6886; 0.0028 0.6652 0.9372; 0.1658 0.9173 0.9397; 0.3284 0.0046 0.1901; 0.4988 0.2387 0.1884; 0.3325 0.1741 0.4388; 0.5333 0.4009 0.4268; 0.3318 0.0009 0.6937; 0.5002 0.2450 0.6867; 0.3321 0.1670 0.9382; 0.4982 0.4120 0.9519; 0.3359 0.5016 0.1993; 0.4753 0.7698 0.1743; 0.3362 0.7009 0.4281; 0.5070 0.9205 0.4383; 0.3278 0.5025 0.7274; 0.4945 0.7533 0.7011; 0.3296 0.6694 0.9477; 0.5002 0.9230 0.9383; 0.6686 0.9980 0.1891; 0.8374 0.2437 0.1897; 0.6725 0.1609 0.4385; 0.8326 0.4159 0.4400; 0.6678 0.9994 0.6892; 0.8339 0.2486 0.6883; 0.6679 0.1670 0.9390; 0.8378 0.4134 0.9368; 0.6718 0.4684 0.1740; 0.8598 0.7646 0.1769; 0.6641 0.6655 0.4863; 0.8339 0.9117 0.4396; 0.6695 0.4961 0.6994; 0.8378 0.7520 0.6998; 0.6664 0.6662 0.9448; 0.8338 0.9202 0.9382"}}, "run_times": ["one phase's search with PET-MAD, and its r²SCAN+rVV10 relaxations in our DFT code, 2 runs (96 atoms): 131 to 177 s each on 8 vCPUs (Intel Xeon).", "r²SCAN+rVV10 relaxations and responses to fields and strains, for 1 phase, in our DFT code (96 atoms): 908 s on 16 vCPUs (AMD EPYC 9755).", "the phases relaxed again in r²SCAN, in our DFT code, with steps from PET-MAD (96 atoms): 75 s on 8 vCPUs (Intel Xeon).", "r²SCAN relaxations and responses to fields and strains, for 1 phase, in our DFT code (96 atoms): 478 s on 16 vCPUs (Intel Xeon).", "the phases relaxed again in PBEsol, in our DFT code, with steps from PET-MAD (96 atoms): 73 s on 8 vCPUs (Intel Xeon).", "PBEsol relaxations and responses to fields and strains, for 1 phase, in our DFT code (96 atoms): 522 s on 16 vCPUs (Intel Xeon).", "the phases relaxed again in LDA, in our DFT code, with steps from PET-MAD (96 atoms): 42 s on 8 vCPUs (Intel Xeon).", "LDA relaxations and responses to fields and strains, for 1 phase, in our DFT code (96 atoms): 272 s on 16 vCPUs (Intel Xeon).", "HSE06 relaxations and responses to fields and strains, for 1 phase, in our DFT code (96 atoms): 3,815 s on 16 vCPUs (AMD EPYC)."]}